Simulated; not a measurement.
{"formula": "BiFeO3", "space_group": "R3c", "property": "relaxed structure and ground state", "method": {"name": "r²SCAN+D3", "program": "dft", "in_general": "The crystal is relaxed with density functional theory in a plane-wave PAW code, using r²SCAN+D3, with spin. That is r²SCAN, a meta-GGA functional, with the D3(BJ) correction for dispersion forces. DFT starts from a learned potential's guess (PET-MAD or PET-OMat) where that lies near the starting structure, and from the starting structure too where the guess goes far. A few collinear magnetic orders are tried wherever a moment survives, and the relaxation keeps the starting symmetry unless such an order lowers it. All this is at 0 K, for perfectly ordered crystals, without zero-point energy, spin–orbit coupling or a Hubbard U. D3 adds an attraction between pairs of atoms, whose strength goes by their elements and their numbers of neighbours. It is used with Becke–Johnson damping and without its three-body term. D4 has one, but its pair terms differ too, since they depend on charges and have other fitted numbers. In the binding between layers, chains or molecules, that difference outweighed the triples in about half of 38 crystals that we compared. For some elements the pairs' strength can change abruptly with the number of neighbours, which put steps of up to 75 meV per atom in the energies of their measured crystals as we scaled the cells. Such steps turned up with Cr, Mn, Fe, Co, Ni, Ge, Mo, Tc, Ru, Pd, In, Sn, W, Re, Tl and Pb, though seldom with some of them.", "caveats": ["Spin–orbit coupling, which is left out, may narrow this gap. In our tests on 266 insulators with bismuth, pooled over methods from PBE and r²SCAN to hybrids and G₀W₀, it took 0.45 eV off the gap in the median, and up to 1.7."]}, "notes": ["The dispersion term of r²SCAN+D3 can change abruptly with an atom's number of neighbours. As we scaled measured crystals' cells, this put steps of up to 43 meV per atom in the energies of some with Fe. We didn't check this crystal or its elements' references for such a step. One could make its cell and energy wrong."], "structure": {"cell": {"a": 5.561, "c": 13.768}, "sites": [["Bi", "6a", 0, 0, 0], ["Fe", "6a", 0, 0, 0.2233], ["O", "18b", 0.1077, 0.3513, 0.2871]], "relaxed_in": "r²SCAN+D3", "starting_structure": "a measured one from the Crystallography Open Database", "before_relaxation": {"space_group": "R3c", "cell": {"a": 5.579, "c": 13.869}, "sites": [["Bi", "6a", 0, 0, 0], ["Fe", "6a", 0, 0, 0.2202], ["O", "18b", 0.1136, 0.3514, 0.2852]]}}, "values": {"volume_Å3_per_atom": 12.29, "density_g_per_cm3": 8.45, "formation_energy_eV_per_atom": -1.512, "band_gap_eV": 1.9, "least_direct_gap_eV": 1.93, "magnetic_order": "antiferromagnetic", "net_spin_moment_μB_per_formula_unit": 0.0, "largest_atomic_spin_moment_μB": 3.74}, "measured": ["Measured at 298 K: a = 5.579 Å and c = 13.869 Å (Palewicz et al., Acta Crystallographica B, 2007; COD 2102909). The relaxed volume is 1.4% smaller. In the measured cell, the relaxed fractional coordinates put every atom within 0.04 Å of its measured place."], "notes_on_the_results": {"notes": ["Relaxed BiFeO₃: space group R3c, 10 atoms in the primitive cell, 12.29 Å³ per atom, 8.45 g/cm³", "Neighbours: Bi has 6 O (3 at 2.28 and 3 at 2.49 Å). Fe has 6 O (3 at 1.94 and 3 at 2.11 Å) [FeO₆ octahedron, angles 80 to 101°]. O has 2 Fe at 1.94 and 2.11 Å and 2 Bi at 2.28 and 2.49 Å. The shortest Bi–Fe distance is 3.07 Å, Bi–Bi 3.95 Å and Fe–Fe 3.95 Å.", "Formation energy: −1.512 eV per atom, from rhombohedral Bi (space group R-3m), ferromagnetic bcc Fe (space group Im-3m) and O₂ molecules.", "Magnetism: antiferromagnetic, with no net moment. Spins are opposed in all of the Fe–Fe pairs at 3.95 Å and in none at 5.56 Å. The spins form alternating (001) layers, 2.3 Å apart. The pairs that O bridges at over 140° are Fe–O–Fe at 3.95 Å (153°), all opposed. The moments within atomic spheres, whose radii are about 0.4 of each atom's shortest bond and so grow with it, are Fe ±3.74, O ±0.07 μB.", "This is the lowest state found from seven collinear starts. On the structure relaxed from parallel spins, rougher runs with fewer k-points give the states these energies in meV per Fe, by the share of Fe–Fe pairs that are opposed: this order (all at 3.97 Å and none at 5.58 Å), −274; 2/3 at 3.97 Å and 2/3 at 5.58 Å, −196; half at 3.97 Å and 2/3 at 5.58 Å, −154; half at 3.97 Å and none at 5.58 Å, −148; parallel, 0. With each relaxed and with the full k-points, this state lies 290 meV per Fe below parallel spins. The list leaves out further states, from −106 up.", "Band gap (r²SCAN+D3): 1.90 eV, indirect, from a point near k = (0.11, 0.17, 0.78) to the zone-boundary point k = (0, 0, 1.5). The least direct gap is 1.93 eV, at a point near k = (0, 0, 1.29). Spin–orbit coupling, which is left out, may narrow this gap. In our tests on 266 insulators with bismuth, pooled over methods from PBE and r²SCAN to hybrids and G₀W₀, it took 0.45 eV off the gap in the median, and up to 1.7. Here k is in the reciprocal axes of the conventional cell."]}, "run_times": {"this_calculation": ["r²SCAN+D3 single point, 8 runs: from 5 s (10 atoms, 98 k-points, light settings) to 25 s (10 atoms, 400 k-points, spin-polarised) on 4 vCPUs (Intel Xeon), summing to 99 s.", "r²SCAN+D3 single point, 4 runs (spin-polarised): from 6 s to 13 s (both of those: 20 atoms, 64 k-points, light settings) on 16 vCPUs, summing to 37 s.", "r²SCAN+D3 relaxation (10 atoms, 196 k-points, spin-polarised, 7 steps): 15 s on 16 vCPUs (Intel Xeon).", "r²SCAN+D3 relaxation (10 atoms, 4×4×4 k-mesh, spin-polarised, 7 steps): 17 s on 4 vCPUs (Intel Xeon).", "r²SCAN+D3 single point with band energies, 3 runs (10 atoms, 7×7×7 k-mesh, spin-polarised): from 12 s (bands at 49 k-points) to 16 s (bands at 19 k-points) on 16 vCPUs, summing to 41 s.", "s-dftd3, D3 dispersion energies at several volumes (10 atoms): 1 s on 4 vCPUs (AMD EPYC).", "Together these used 33 vCPU-minutes."]}}